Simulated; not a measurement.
{"formula": "InAl3As4", "space_group": "P-43m", "property": "phonon-limited carrier mobility", "of": {"carriers": "holes"}, "method": {"name": "Iterated Boltzmann equation with all phonons and electron–phonon matrix elements in PBEsol at the structure given, dipoles and quadrupoles included, on bands that our own script fitted to HSE06's, with spin–orbit coupling in the bands but not in the permittivities", "program": "ABINIT 10.8.3, and our DFT code for HSE06's bands", "known_error": "It leaves out defects, dopants and two-phonon scattering, and in our tests on ten mobilities it gave 0.7 to 3.2 times the measured value, and typically 1.7 times."}, "notes": ["The mobility is the ordered model's. Order can split the bands' edges, and scattering by disorder is left out, so the disordered alloy's may be several times lower.", "The remaining notes are on the crystal's structure and ground state.", "The gap in r²SCAN is typically 20 to 30% too narrow, by our tests."], "structure": {"cell": {"a": 5.78}, "sites": [["In", "1a", 0, 0, 0], ["Al", "3c", 0, 0.5, 0.5], ["As", "4e", 0.2606, 0.2606, 0.2606]], "relaxed_in": "r²SCAN", "starting_structure": "an ordered model of a disordered alloy, made by putting other elements into a structure from the Materials Project or the Crystallography Open Database and relaxing it with the learned potential PET-OMat"}, "values": {"drift_mobility_300K_cm2_per_V_s": 160, "weighted_mobility_300K_cm2_per_V_s": 160, "diffusion_coefficient_300K_cm2_per_s": 4.1, "momentum_relaxation_time_300K_fs": 56, "acoustic_branches_share_of_resistance_to_nearest_5_percent": 20, "conductivity_mass_300K_in_electron_masses": 0.62, "density_of_states_mass_of_all_valleys_300K_in_electron_masses": 1.0, "effective_density_of_states_300K_1e19_per_cm3": 2.6, "modelled_seebeck_coefficient_at_1e18_per_cm3_300K_microvolt_per_K": 440, "modelled_highest_power_factor_300K_microwatt_per_cm_K2": 17, "electronic_permittivity": 8.8, "static_permittivity": 11.0, "highest_phonon_energy_meV": 47}, "ground_state": {"method": "r²SCAN", "program": "our DFT code", "energy_above_hull_meV_per_atom": 11, "magnetic_order": "none"}, "notes_on_the_results": {"notes": ["The holes lie in one valley at Γ. The band's next maximum is 0.60 eV further from the gap, in one valley at R. The band nearest the gap holds 95% of the holes, and the next bands hold the rest.", "The permittivities are PBEsol's, with its gap widened by 0.88 eV, as much as HSE06 widens it between PBEsol's edges. 1/ε∞ − 1/ε₀, together with the polar phonons' energy, sets how strongly those of long wavelength scatter. At shorter wavelengths the scattering keeps more of PBEsol's own screening.", "The Seebeck coefficient and the power factor are from a model with these carriers alone, in which the conductivity is a power of the energy, fitted to the Boltzmann equation's solution. The power factor is the highest within the doping that the model covers, at about 3 × 10¹⁹ per cm³. The model leaves out scattering by dopants, screening by their carriers, and phonon drag. In our tests on 19 samples of seven crystals, within the doping that it covers, the model gave 0.3 to 1.4 times the measured Seebeck coefficients, and typically 0.8 times. It gave 1.2 to 6 times four measured power factors. With a third as many wavevectors the power factor is 16% higher.", "With PBEsol's own bands (conductivity mass 0.76 mₑ) and electronic permittivity (10.6), the mobility would be about 0.74 times as high. With a third as many wavevectors for the carriers, the mobility is 4% higher."]}, "run_times": {"this_property": ["ABINIT, PBEsol search for band valleys with its ground state (8 atoms, bands with spin–orbit coupling): 5.9 min on 32 vCPUs (AMD EPYC).", "ABINIT, PBEsol DFPT electron–phonon coupling with its ground state and iterative Boltzmann mobilities (8 atoms, 3×3×3 q-mesh, k-meshes up to 36×36×36 near the band edge, bands with spin–orbit coupling): 32 min on 60 vCPUs (Intel Xeon)."]}}